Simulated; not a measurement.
{"formula": "Ta4AlC3", "space_group": "P6_3/mmc", "property": "vacancy", "of": {"defect": "Ta vacancy", "site": ["Ta", "4e", 0, 0, 0.1574], "charge": 0}, "method": {"name": "r²SCAN supercell, relaxed in a fixed cell", "program": "dft", "known_error": "In 25 pure metals the vacancy's energy was 0.3 eV from the measured one on average and up to 1.1 eV off; no alloy or metallic compound was checked, and of magnetic compounds only two oxides, whose O vacancies were 0.3 and 0.9 eV too high."}, "notes": ["It is in a supercell of 112 atoms that repeats every 8.3 Å.", "In the compound the chemical potential of Ta is at most its element's, and wherever it is lower, the vacancy costs less by as much.", "An element's sites are numbered in the order in which the structure lists them.", "The values leave out spin–orbit coupling."], "caution": "The crystal's structure or ground state is in some doubt; see the notes after the results.", "structure": {"cell": {"a": 3.125, "c": 24.167}, "sites": [["Ta", "4e", 0, 0, 0.1574], ["Ta", "4f", "1/3", "2/3", 0.0553], ["Al", "2c", "1/3", "2/3", 0.25], ["C", "2a", 0, 0, 0], ["C", "4f", "1/3", "2/3", 0.6079]], "relaxed_in": "r²SCAN", "starting_structure": "a measured one from the Crystallography Open Database"}, "values": {"formation_energy_with_its_atom_put_in_its_element_eV": 2.78, "the_same_with_no_atom_moved_eV": 3.19, "element_as": "bcc Ta (space group Im-3m)", "change_of_net_moment_muB": 0.0}, "ground_state": {"method": "r²SCAN", "program": "dft", "energy_above_hull_meV_per_atom": 4, "magnetic_order": "none"}, "notes_on_the_results": {"notes": ["Of the sites that DFT relaxed, the cheapest is Ta1.", "Relaxing moves the nearest atoms: 3 C by 0.02 Å outwards.", "A learned potential (PET-OMat) gave DFT its first guesses, and found no other low minimum by pushing the atoms around this vacancy. Two further starting structures for DFT had two opposite C inside the vacancy as a dimer, which published calculations find lowest in rock-salt carbides of Ti, Zr, Hf and V, though not of Nb or Ta (Smirnova et al., arXiv:2310.04841). Those gave no lower form. Also relaxed: Ta2 from its first guess, 0.19 eV higher (its largest move is Ta's 0.09 Å); Ta2 from a starting structure with a dimer, 6.34 eV higher (its largest move is C's 2.81 Å and its shortest new contact is C–C at 1.53 Å); Ta2 from a starting structure with a dimer, 6.49 eV higher (its largest move is C's 2.82 Å and its shortest new contact is C–C at 1.52 Å). That comparison is only on the relaxation's coarser k-points.", "The remaining notes are on the crystal's structure and ground state.", "Learned potentials relaxed some other structures of this formula and put them higher, and DFT didn't calculate them, so one may still be lower."]}, "run_times": {"this_property": ["Choice of a supercell: 2 s on 16 vCPUs (AMD EPYC).", "The learned potential PET-OMat, relaxations of a supercell with a vacancy (111 atoms, 2 defect positions): 30 s on 16 vCPUs (Intel Xeon).", "r²SCAN relaxation in a fixed cell, 5 runs (32 k-points): from 81 s (111 atoms, 5 steps) to 9.9 min (111 atoms, 11 steps) on 16 vCPUs (AMD EPYC), summing to 22 min.", "r²SCAN single point, 13 runs: from 14 s (16 atoms, 224 k-points) to 7.2 min (111 atoms, 32 k-points, spin-polarised) on 16 vCPUs (AMD EPYC), summing to 42 min.", "Together these used 17 vCPU-hours.", "Its runs, timed or not, include those on the perfect crystal, but not any shared ones behind its element's energy."]}}